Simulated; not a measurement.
{"formula": "Sr2Ti6O11N2", "space_group": "Cm", "property": "band gap under pressure", "method": {"name": "r²SCAN, from cells of slightly less and more volume with the shape and atoms relaxed, at 0 K", "program": "dft", "known_error": "In our tests of r²SCAN on nine mostly stiff crystals without moments, the gap's dE/d ln V was on average 1.0 eV from the measured one and its dE/dP 7 meV per GPa, though a soft crystal's error per GPa can be many times that."}, "notes": ["The remaining notes are on the crystal's structure and ground state.", "The gap in r²SCAN is typically 20 to 30% too narrow, by our tests."], "caution": "Some of these results are doubtful; see the notes after them.", "structure": {"cell": {"a": 15.09, "b": 3.804, "c": 9.232, "beta": 97.84}, "sites": [["Sr", "2a", 0, 0, 0], ["Sr", "2a", 0.0973, 0, 0.5472], ["Ti", "2a", 0.306, 0, 0.9872], ["Ti", "2a", 0.3886, 0, 0.3228], ["Ti", "2a", 0.4341, 0, 0.6767], ["Ti", "2a", 0.6653, 0, 0.8557], ["Ti", "2a", 0.7186, 0, 0.2009], ["Ti", "2a", 0.7861, 0, 0.5291], ["O", "2a", 0.254, 0, 0.1914], ["O", "2a", 0.3078, 0, 0.5144], ["O", "2a", 0.3906, 0, 0.8605], ["O", "2a", 0.4324, 0, 0.154], ["O", "2a", 0.4827, 0, 0.468], ["O", "2a", 0.6211, 0, 0.0627], ["O", "2a", 0.6782, 0, 0.3776], ["O", "2a", 0.7126, 0, 0.6633], ["O", "2a", 0.7978, 0, 0.0189], ["O", "2a", 0.8502, 0, 0.3335], ["O", "2a", 0.9074, 0, 0.645], ["N", "2a", 0.1949, 0, 0.8733], ["N", "2a", 0.5496, 0, 0.7603]], "relaxed_in": "r²SCAN", "starting_structure": "a calculated one from the Materials Project"}, "values": {"gap_slope_with_pressure_meV_per_GPa": -2.7, "gap_slope_with_log_volume_eV": 0.37, "least_direct_gap_slope_with_log_volume_eV": 0.21, "hydrostatic_bulk_modulus_GPa": 138}, "ground_state": {"method": "r²SCAN", "program": "dft", "energy_above_hull_meV_per_atom": 41, "band_gap_eV": 2.62, "magnetic_order": "none"}, "notes_on_the_results": {"notes": ["With 2% less and more volume (steps of 0.02 in ln V), and the shape and atoms relaxed, the pressure changes by +2.89 and −2.65 GPa, which is a bulk modulus of 138 GPa. Each 1% of volume changes a by 0.51%, b by 0.15% and c by 0.37%, and the angles too.", "The r²SCAN gap changes by −7 meV when squeezed and by +8 meV when stretched, so dE/d ln V is 0.37 eV and dE/dP is −2.7 meV per GPa.", "The least direct gap changes by −3 meV when squeezed and by +5 meV when stretched, so its dE/d ln V is 0.21 eV and its dE/dP is −1.5 meV per GPa.", "A slope of under 1 eV in the volume is within the method's error, so even its sign is unsure."]}, "run_times": {"this_property": ["r²SCAN relaxation in a fixed cell, 7 runs (21 atoms, 150 k-points): from 36 s (4 steps) to 62 s (7 steps) on 16 vCPUs (AMD EPYC), summing to 5.8 min.", "r²SCAN single point with band energies, 3 runs (21 atoms, bands at 29 k-points): from 10 s to 15 s (both of those: 40 k-points) on 16 vCPUs (AMD EPYC), summing to 35 s.", "Together these used 1.7 vCPU-hours."]}}